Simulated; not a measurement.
{"formula": "Ba5Ga2", "space_group": "Ibam", "property": "orbital make-up of the electronic states", "method": {"name": "r²SCAN, with Löwdin's projections of the states", "program": "our DFT code", "known_error": "In our tests on 61 crystals, our DFT code and VASP agreed within 0.05 eV on a centre and 1 point on a share nine times in ten, but another choice of orbitals often changes a share by 10 to 60% of itself, and typically moves a centre by 0.1 eV, or by 0.3 for an early metal's d and 0.7 for a metal's p."}, "notes": ["Our DFT code projects the states on free atoms' orbitals, made orthogonal by Löwdin's method, and our own script averages over energy, so counts and shares are approximate.", "A shell's centre is the mean energy of the middle 80% of its filled states, over all its element's atoms, and its marks are the means around their 10% and 90% points. Its count includes its share of the bonds, so a formally empty shell has one too.", "Energies are from the Fermi level, and states are counted down to −17 eV. A shell may have gaps between its marks, so its centre is a mean and needn't be a level. Weight in a distant band can pull a mark far out, and the centre too.", "Densities of states are of both spins, and are converged to about 5%, except beside narrow peaks and in dips. Those at the Fermi level are averaged over about 0.1 eV, so beside a steep edge they take in its tail.", "The rest of the states lies in shells that aren't named, such as most elements' outer s, or in no orbital, as between the atoms. Most metals' empty p shells aren't projected on, so their neighbours' counts and shares take in part of that weight.", "The empty d shell of Ba is projected on for the shares, and not for the counts.", "The d shell of Ba is wide enough to take in part of the neighbours' states, so its weight at the Fermi level can be too high.", "These states are calculated without spin–orbit coupling, which would split Ba 5p."], "caution": "The crystal's structure or ground state is in some doubt; see the notes after the results.", "structure": {"cell": {"a": 8.409, "b": 17.41, "c": 8.027}, "sites": [["Ba", "4a", 0, 0, 0.25], ["Ba", "8g", 0, 0.2299, 0.25], ["Ba", "8j", 0.1392, 0.4178, 0], ["Ga", "8j", 0.2501, 0.1194, 0]], "relaxed_in": "r²SCAN", "starting_structure": "a calculated one from the Alexandria database"}, "values": {"filled_shells": {"Ba 5p": {"electrons_per_atom": 6.0, "centre_eV": -14.42, "lower_mark_eV": -14.9, "upper_mark_eV": -14.1}, "Ga 4s": {"electrons_per_atom": 1.7, "centre_eV": -5.3, "lower_mark_eV": -5.6, "upper_mark_eV": -4.8}, "Ga 4p": {"electrons_per_atom": 3.5, "centre_eV": -0.77, "lower_mark_eV": -2.6, "upper_mark_eV": -0.2}}, "states_at_the_fermi_level_per_eV_per_atom": 0.3, "mean_states_per_eV_per_atom_in_ranges_from_the_fermi_level": {"−1.5 to 0 eV": 1.04, "−0.3 to 0 eV": 0.82, "0 to 0.3 eV": 0.35, "0 to 1.5 eV": 1.11}, "shares_at_the_fermi_level_percent": {"Ba 5d": 55, "Ga 4p": 33, "Ga 4s": 1, "the rest": 11}, "states_at_the_fermi_level_per_eV_per_atom_of_its_element": {"Ba 5d": 0.23, "Ga 4s": 0.008, "Ga 4p": 0.35}}, "ground_state": {"method": "r²SCAN", "program": "our DFT code", "energy_above_hull_meV_per_atom": 22, "magnetic_order": "ferrimagnetic", "kind_of_order_is_decided_in_this_method": false}, "notes_on_the_results": {"notes": ["Within 1.5 eV of the Fermi level the density of states, per eV and atom and averaged over about 0.1 eV, is highest (1.56) at +1.45 eV. Within 1.5 eV of the Fermi level it is lowest (0.29) at +0.05 eV.", "The remaining notes are on the crystal's structure and ground state.", "The magnetic order is undecided, since the lowest states are too close to rank with confidence. DFT often gives a metal weak moments that the real one lacks, so this one's may not be real."]}, "run_times": {"this_property": ["Our DFT code, r²SCAN single point with density of states, 8 runs (14 atoms, 9×9×9 k-mesh for the density of states, spin-polarised): from 2.6 min (5×5×5 k-mesh) to 5.8 min (8×8×8 k-mesh) on 16 vCPUs (AMD EPYC), summing to 33 min.", "Of these, the runs added for the analysis of the shells (methods run: r²SCAN) used 4.5 vCPU-hours.", "Of these, the runs added for the analysis of the Fermi level (methods run: r²SCAN) used 4.4 vCPU-hours.", "A calculation may also rest on runs that weren't added for it."]}}